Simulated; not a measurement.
{"formula": "FeAl5", "space_group": "I4/mcm", "property": "magnetic ordering temperature, exchange couplings and magnons", "method": {"name": "r²SCAN linear response, with a classical Monte Carlo", "program": "The DFT code and UppASD 6.0.2"}, "notes": ["The spins are turned slightly, with all the electrons free to relax, and the energy is mapped on E = −Σ J e·e over pairs of unit vectors, so a positive J favours parallel spins.", "The Curie–Weiss temperature is much rougher than an ordering temperature, and can have the wrong sign where couplings compete.", "A coupling's neighbours are the number of such pairs that an atom of its first site has, on average.", "The remaining notes are on the crystal's structure and ground state.", "r²SCAN puts the magnetic metals Cr, Fe and Co too low in energy beside many of their compounds, so one that has been made can seem unstable, most of all where that element is among its competing phases.", "r²SCAN can give a metal moments that are too large, or that the real one lacks, and can choose the wrong order."], "caution": "Some of these results are doubtful; see the notes after them.", "structure": {"cell": {"a": 6.279, "c": 9.54}, "sites": [["Fe", "4a", 0, 0, 0.25], ["Al", "4c", 0, 0, 0], ["Al", "16l", 0.1557, 0.6557, 0.148]], "relaxed_in": "r²SCAN", "starting_structure": "a calculated one from the Alexandria database"}, "values": {"neel_temperature_K": 363, "mean_field_temperature_K": 435, "curie_weiss_temperature_K": 40, "model_keeps_the_order": true, "magnon_bandwidth_meV": 333, "fastest_magnon_speed_km_per_s": 110, "slowest_magnon_speed_km_per_s": 77, "mean_spins_with_what_they_induce_μB": {"Fe": 1.08}, "chief_couplings": [{"pair": "Fe–Fe", "distance_Å": 4.44, "neighbours": 4, "spins": "opposed", "J_meV": 0.46}, {"pair": "Fe–Fe", "distance_Å": 4.77, "neighbours": 2, "spins": "parallel", "J_meV": 26.2}, {"pair": "Fe–Fe", "distance_Å": 6.52, "neighbours": 8, "spins": "opposed", "J_meV": -3.1}, {"pair": "Fe–Fe", "distance_Å": 7.89, "neighbours": 8, "spins": "parallel", "J_meV": 1.9}, {"pair": "Fe–Fe", "distance_Å": 9.54, "neighbours": 2, "spins": "parallel", "J_meV": -1.5}, {"pair": "Fe–Fe", "distance_Å": 9.93, "neighbours": 8, "spins": "opposed", "J_meV": -1.4}, {"pair": "Fe–Fe", "distance_Å": 10.52, "neighbours": 8, "spins": "opposed", "J_meV": -1.5}]}, "ground_state": {"method": "r²SCAN", "program": "dft", "energy_above_hull_meV_per_atom": 53, "magnetic_order": "antiferromagnetic"}, "notes_on_the_results": {"notes": ["With all its spins parallel, the crystal lies 8.3 meV per spin above this order in r²SCAN, which is far less than in the model. So its spins don't follow the model, and none of these values can be relied on.", "In this calculation it is a metal.", "All of one atom's couplings add up to: Fe +113 meV. In such a sum each counts as positive where it favours this order. The model fades them out between 12 and 24 Å, and each sum is of the faded ones, though the chief couplings are given whole. In the model, parallel spins lie 51 meV per spin above this order, with the structure held.", "In the model this order is stable against every small turn, so no spiral, canting or other order lies lower.", "Moments this small change their size as they turn, which the model leaves out, so the temperatures may be wrong by a factor of two or more.", "The magnons are from linear spin-wave theory without anisotropy. The higher magnons would be broadened by the electrons' spin flips. The model holds these small moments at a fixed size, so its magnons may be far off.", "The response is on a k-mesh of 256 points, with a smearing of 0.1 eV.", "A metal's distant couplings converge slowly. In our test on 142 metals of up to 16 atoms, by the force theorem, a k-mesh 1.5 times as fine, with the couplings faded out by 36 Å, changed the mean-field temperature by a median 1%. It changed those stiffnesses and magnon speeds that we would give as values by a median 3%, and one in ten by over 14%, and it reversed the order's stability against small turns in 9 of the metals."]}, "run_times": {"this_property": ["r²SCAN single point (24 atoms, 36 k-points, spin-polarised, light settings): 11 s on 4 vCPUs (AMD EPYC).", "r²SCAN single point with exchange couplings (24 atoms, 256 k-points, spin-polarised): 8.6 min on 8 vCPUs (Intel Xeon).", "UppASD, classical Heisenberg Monte Carlo temperature scan with the model's ground state and spin waves (4 spins and 1,220 couplings per cell, supercells of some thousands of spins): 5.0 min on 2 vCPUs (AMD EPYC).", "Together these used 79 vCPU-minutes."]}}